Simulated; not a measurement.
{"formula": "HfRhIrPt", "space_group": "Pmmm", "property": "Mössbauer parameters", "of": {"nucleus": "193Ir"}, "method": {"name": "r²SCAN", "program": "dft", "known_error": "These runs use's own PAW data, which differ from the ground state's."}, "notes": ["Spin–orbit coupling is left out, which can move the gradients at and beside Hf, Ir and Pt. In our tests it moved some heavy elements' by next to nothing, and Bi's in Bi₂Se₃ by over half."], "structure": {"cell": {"a": 3.892, "b": 3.97, "c": 3.987}, "sites": [["Hf", "1a", 0, 0, 0], ["Rh", "1d", 0.5, 0, 0.5], ["Ir", "1f", 0.5, 0.5, 0], ["Pt", "1g", 0, 0.5, 0.5]], "relaxed_in": "r²SCAN", "starting_structure": "a calculated one from the Alexandria database"}, "values": {"sites": {"Ir": {"isomer_shift_mm_per_s": 0.46, "quadrupole_splitting_mm_per_s": -1.03, "Vzz_1e21_V_per_m2": -6.69, "asymmetry": 0.07, "Vzz_axis": "along c"}}}, "ground_state": {"method": "r²SCAN", "program": "dft", "energy_above_hull_meV_per_atom": 10, "magnetic_order": "none"}, "notes_on_the_results": {"notes": ["The parameters are for atoms at rest. Velocities are for the γ ray of 73 keV. The splitting has the sign of eQVzz, for the ground level's tabulated quadrupole moment Q of +751 mb (Stone, IAEA, INDC(NDS)-0833, 2021).", "By Löwdin's projections in the DFT code, Ir's d orbitals hold 7.98 electrons, and dxy + dx²−y² − (dxz + dyz)/2 − dz² is +0.07, with z along the axis of Vzz. These counts move charge from anions to cations, so they compare only between sites with like neighbours, and to about 0.03 electron. A positive imbalance makes Vzz more positive, but uneven p orbitals, which aren't counted, often outweigh it.", "The isomer shift is against Ir metal, from the density at the nucleus by a straight line that is fitted to the measured shifts of 7 sites. So few sites make the known error itself unsure, and five of them are complex ions, which we calculated in salts of our own choice."]}, "run_times": {"this_property": ["r²SCAN single point with electric field gradients (4 atoms, 16,000 k-points): 35 s on 16 vCPUs (Intel Xeon).", "r²SCAN single point with electric field gradients on a coarser k-mesh as a check (4 atoms, 6,300 k-points): 2.2 min on 4 vCPUs (Intel Xeon).", "r²SCAN single point (4 atoms, 3,456 k-points): 46 s on 4 vCPUs (AMD EPYC).", "Together these used 21 vCPU-minutes."]}}